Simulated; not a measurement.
{"formula": "BaAg2GaSe4", "space_group": "I222", "property": "relaxed structure and formation energy", "method": {"name": "r²SCAN+rVV10", "program": "dft"}, "notes": ["A learned potential took the relaxation's first steps, and DFT finished it. No distortion of lower symmetry was looked for, except any that an order of spins or orbitals brings, so the crystal may be unstable against one.", "The hull is built from a list of measured and predicted phases of these elements, in the same method. Most of those were relaxed by a learned potential and then loosely by DFT, which in a few left the potential's cell as it was.", "In our tests the cohesive energies of 22 transition metals missed by 0.4 eV per atom on average, and a compound carries its elements' errors in proportion.", "The states at the Fermi level are averaged over about 0.1 eV.", "Our list of phases has no other structure of this formula, so none was compared."], "structure": {"cell": {"a": 7.06, "b": 7.165, "c": 8.032}, "sites": [["Ag", "4i", 0, 0, 0.3043], ["Ba", "2b", 0.5, 0, 0], ["Ga", "2d", 0, 0.5, 0], ["Se", "8k", 0.1981, 0.3007, 0.1662]], "relaxed_in": "r²SCAN+rVV10", "before_relaxation": {"source": "a calculated one from the Alexandria database", "space_group": "I222", "cell": {"a": 7.18, "b": 7.212, "c": 8.293}, "sites": [["Ag", "4i", 0, 0, 0.263], ["Ba", "2b", 0.5, 0, 0], ["Ga", "2d", 0, 0.5, 0], ["Se", "8k", 0.197, 0.303, 0.1681]]}}, "values": {"formation_energy_eV_per_atom": -0.905, "energy_above_hull_meV_per_atom": 10, "cohesive_energy_eV_per_atom": 3.71, "band_gap_eV": 0.0, "states_at_fermi_level_per_eV_per_atom": 0.39, "unenhanced_sommerfeld_coefficient_mJ_per_K2_per_mol_of_atoms": 0.92, "density_g_per_cm3": 6.04, "volume_Å3_per_atom": 25.39, "magnetic_order": "none", "dimensions_of_bonding": 3, "is_polar": false, "nearest_neighbours_Å": {"Ga–Se": 2.4, "Ag–Se": 2.58, "Ba–Se": 3.31}, "neighbours": {"Ag": "4 Se (2 at 2.58 and 2 at 2.80 Å) and 1 Ag at 3.14 Å [AgSe₄, with angles of 91, 93, 133 and 169°]", "Ba": "8 Se (4 at 3.31 and 4 at 3.34 Å) [BaSe₈ triangular dodecahedron]", "Ga": "4 Se at 2.40 Å [GaSe₄ tetrahedron]", "Se": "1 Ga at 2.40 Å, 2 Ag at 2.58 and 2.80 Å and 2 Ba at 3.31 and 3.34 Å"}, "shortest_distances_of_other_pairs_Å": {"Ag–Ga": 3.86, "Ag–Ba": 3.91}, "lowest_mixture_of_other_formulas": [{"formula": "BaGa2Se4", "space_group": "Cccm", "share_of_atoms": 0.438, "formation_energy_eV_per_atom": -1.274, "structure_is_from": "the Materials Project"}, {"formula": "Ba2Ag8Se7", "space_group": "Pmn2_1", "share_of_atoms": 0.354, "formation_energy_eV_per_atom": -0.668, "structure_is_by_analogy": true}, {"formula": "Ag2Se", "space_group": "P2_12_12_1", "share_of_atoms": 0.125, "formation_energy_eV_per_atom": -0.125, "structure_is_from": "the Materials Project"}, {"formula": "BaSe3", "space_group": "P-42_1m", "share_of_atoms": 0.083, "formation_energy_eV_per_atom": -1.266, "structure_is_from": "the Materials Project"}], "energy_above_that_mixture_meV_per_atom": 10}, "notes_on_the_results": {"notes": ["Through its 4 Se, Ag shares edges with 4 Ba, and corners with 4 Ag (Ag–Se–Ag 144°) and 4 Ga. Through its 8 Se, Ba shares edges with 8 Ag and 2 Ga, and corners with 8 Ba and 4 Ga. Through its 4 Se, Ga shares edges with 2 Ba, and corners with 8 Ag and 4 Ba.", "The formation energy is relative to fcc Ag, bcc Ba, α-Ga and trigonal Se.", "No lower state came from starting with parallel spins."], "on_the_method": {"known_error": "On compounds with a large volume per atom in our tests, it missed measured formation enthalpies by 0.06 eV per atom and volumes by 1.7% on average. Its competing phases and elements may have used any of our builds. Put on one zero, their energies agreed within 0.13 meV per atom in nine of ten, but about one magnetic run in fifty ended in another state."}}, "run_times": {"relaxation_and_ground_state": ["The learned potential PET-MAD, first guess at the structure, which DFT may not use (8 atoms): 17 s on 4 vCPUs (Intel Xeon).", "r²SCAN+rVV10 single point, 5 runs (8 atoms): from 12 s (192 k-points, light settings) to 26 s (192 k-points, spin-polarised, light settings) on 4 vCPUs (AMD EPYC), summing to 1.7 min.", "r²SCAN+rVV10 relaxation (8 atoms, 192 k-points, 10 steps): 28 s on 16 vCPUs (AMD EPYC).", "r²SCAN+rVV10 single point with band energies (8 atoms, 6×6×6 k-mesh, bands at 176 k-points): 21 s on 16 vCPUs (AMD EPYC).", "Together these used 21 vCPU-minutes."]}}